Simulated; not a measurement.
{"formula": "C", "crystal": "diamond", "space_group": "Fd-3m", "property": "how much a point defect lowers the lattice thermal conductivity", "of": {"defect": "O between the atoms", "charge": 0, "unpaired_electrons": 0, "masses_amu": {"O": 16.0}, "1e20_per_cm3_as_percent_of_the_atoms": 0.056}, "series": ["Defects between the atoms in diamond, at a charge of 0, as scatterers of heat", "O between the atoms in diamond, at each charge, as a scatterer of heat", "O between the atoms in different crystals, at a charge of 0, as a scatterer of heat"], "method": {"programs": "VASP 6.6.1 for the forces, phono3py 4.13 for three-phonon scattering and the Boltzmann equation, FourPhonon 1.3 for four-phonon scattering, and our own scripts for the sum over the three lowest branches, isotope scattering (by Tamura's formula), relaxations, force constants and T-matrix", "steps": ["The defect's spin and starting structure were taken from a separate search of ours in VASP, among several structures. By that search's energies in r²SCAN, set against HSE06's band edges, this is its stable charge for Fermi levels from 0 to 5.3 eV above the valence-band top, in a gap of 5.3 eV.", "It was relaxed in r²SCAN in supercells of 64 and 216 sites, and from r²SCAN's structure in HSE06 and in PBEsol in 64, each at that method's own lattice constants. Since one k-point can distort a defect in the small supercell, r²SCAN relaxed it there with 4 symmetric ones, and the force that one alone then leaves was taken out of the other two methods' relaxations. Its distances and stretching constants are given for the large supercell in r²SCAN, and for the small one in the other two.", "In each of those, force constants were calculated for the guest and its first neighbours, and for any far-moved or spin-bearing atoms and their neighbours, by moves of ±0.02 Å, with symmetry used for equivalent atoms. In r²SCAN's small supercell that was done for the nearest 17 atoms, out to about the second neighbours, and every method takes the outer ones' part from there. HSE06 and PBEsol take the change from the small supercell to the large one from r²SCAN. Further out, to about 7 Å, the change in the force constants comes from the defect's strain and the pure crystal's third-order constants.", "Each phonon's rate of scattering is the T-matrix's, which holds to all orders for one defect in an endless crystal (after Mingo and others, 2010). It's averaged over the defect's orientations, multiplied by the concentration, and added to the phonon's other rates. A rate that is given for a frequency is a weighted mean over the phonons within about 12% of it, each scaled to it as the fourth power (or within about 20% and as the square, for the pure crystal's). So near a sharp resonance it can be far from the rate at that very frequency. Mass and bonds interfere, so their separate parts don't add up to the whole. A resonance here is a frequency at which one scattering channel's phase shift rises through an odd multiple of π/2, where that channel scatters as strongly as it can. It may be sharp or very broad, and is counted only if the shift goes on by at least 0.1π before it falls back. The shifts are found with the crystal's spectrum smoothed over about 0.2% of its highest frequency, so a resonance that needs a sharper feature of that spectrum, such as a flat band's edge, isn't counted. In 200 tests on coarser grids of frequencies and wavevectors, 96% gave the same result within 3%. In the others the lowest resonance moved by up to 60%, or was found on only one grid.", "The pure crystal was relaxed in each method, at 0 K and with no thermal expansion. HSE06's was relaxed in r²SCAN with the hybrid's change in the forces and stress added, as found in a supercell of 64 atoms.", "Its harmonic force constants come from moving each atom by ±0.02 Å, in r²SCAN in a supercell of 216 atoms. HSE06's and PBEsol's are those, plus the method's own difference from r²SCAN in 64 atoms. Each supercell has one k-point, away from Γ, and a cutoff of 420 eV.", "Its third- and fourth-order constants were fitted to the forces in small, randomly shaken supercells, in r²SCAN and in PBEsol. HSE06 has no fit of its own. It takes r²SCAN's, with the third order multiplied by 1.06, the ratio of the two methods' cubic forces in one shaken supercell.", "The conductivity is the lattice's alone, with three-phonon, four-phonon and natural isotope scattering, and is a mean over directions unless one is named. Relaxation times were summed over a mesh of 29,791 wavevectors, except in the three lowest branches, which our own script summed over 6,000 distinct ones that crowd towards Γ. There the three- and four-phonon rates are interpolated, with the three-phonon ones near Γ calculated on meshes two and four times as fine. For longer waves than were calculated, both are taken to fall as the square of the frequency. What the full solution of the Boltzmann equation adds to the relaxation times' result was taken from a mesh of 9,261 wavevectors, and the tunnelling between branches was added."], "known_error": "This method missed our pass mark against measurements at 300 K. For 11 impurities that give few free carriers, r²SCAN's added thermal resistivity is typically off by a factor of 1.6, either way, where the mark was 1.5. The worst three are off by 2.5 to 3, and the conductivity itself typically by 22%. Of 21 pairs of their samples that differ clearly, 15 are in the right order. A twelfth impurity gave no result. No interstitial is in that check. The change in the force constants is cut off beyond the nearest atoms, in every method alike. Against r²SCAN's own forces for a frozen sound wave, on ten dopants, that put the bonds' part of the scattering off by about 10% in the middle of the acoustic band, and by a typical factor of 1.5 (2.7 at worst) at the lowest frequencies tested, either way. Against published calculations of 12 defects, r²SCAN's added resistivity is within 40% for nine. For three shallow dopants it's about two to four times smaller than theirs, which we haven't explained."}, "results": {"r²SCAN": {"mean_conductivity_at_300_K_W_per_m_K": {"pure": 2250, "1e17 per cm³": 2240, "1e18 per cm³": 2180, "1e19 per cm³": 1780, "1e20 per cm³": 891, "1e21 per cm³": 323}, "defects_per_cm3_that_lower_it_by": {"a tenth": 3.8e+18, "half": 5.4e+19}, "with_1e20_defects_per_cm3": {"fall_at_300_K_percent": 60, "added_thermal_resistivity_at_300_K_m_K_per_kW": 0.68, "conductivity_at_300_K_with_part_of_the_scattering_W_per_m_K": {"the change of the bonds alone, as if the guest had no mass": 841}, "other_conductivities_W_per_m_K": {"at 200 K": {"pure": 4770, "with_defects": 1680}, "at 400 K": {"pure": 1540, "with_defects": 685}, "at 600 K": {"pure": 964, "with_defects": 527}, "with boundaries that limit free paths to 20 nm, at 300 K": {"pure": 77.9, "with_defects": 66.5}, "with boundaries that limit free paths to 100 nm, at 300 K": {"pure": 314, "with_defects": 200}, "with boundaries that limit free paths to 1000 nm, at 300 K": {"pure": 1220, "with_defects": 488}}, "below_which_half_of_the_heat_is_carried_by_relaxation_times_at_300_K": {"frequency_THz": {"pure": 14}, "free_path_nm": {"pure": 500}}, "mean_scattering_rates_of_phonons_at_300_K_per_ns": {"4 THz": {"by_the_defects": 32, "by_their_bonds_alone": 0.11, "in_the_pure_crystal": 4.3}, "6 THz": {"by_the_defects": 0.84, "by_their_bonds_alone": 1.1, "in_the_pure_crystal": 8.7}, "8 THz": {"by_the_defects": 2.5, "by_their_bonds_alone": 17, "in_the_pure_crystal": 13}, "12 THz": {"by_the_defects": 48, "by_their_bonds_alone": 43, "in_the_pure_crystal": 19}, "16 THz": {"by_the_defects": 72, "by_their_bonds_alone": 57, "in_the_pure_crystal": 21}, "24 THz": {"by_the_defects": 83, "by_their_bonds_alone": 81, "in_the_pure_crystal": 40}}}, "lowest_resonance": {"frequency_THz": 3.6}, "the_guest's_neighbours": [{"to": "2 C", "distance_Å": 1.27, "stretching_constant_eV_per_Å2": 56.7}, {"to": "2 C", "distance_Å": 1.89, "stretching_constant_eV_per_Å2": 13.4}], "principal_stiffnesses_against_moving_that_atom_alone_eV_per_Å2": {"O": [5.1, 30.9, 148]}}, "HSE06": {"mean_conductivity_at_300_K_W_per_m_K": {"pure": 2510, "1e17 per cm³": 2500, "1e18 per cm³": 2440, "1e19 per cm³": 2000, "1e20 per cm³": 1010, "1e21 per cm³": 365}, "defects_per_cm3_that_lower_it_by": {"a tenth": 3.9e+18, "half": 5.6e+19}, "with_1e20_defects_per_cm3": {"fall_at_300_K_percent": 60, "added_thermal_resistivity_at_300_K_m_K_per_kW": 0.59, "conductivity_at_300_K_with_part_of_the_scattering_W_per_m_K": {"the change of the bonds alone, as if the guest had no mass": 971}, "other_conductivities_W_per_m_K": {"at 200 K": {"pure": 5440, "with_defects": 1910}, "at 400 K": {"pure": 1700, "with_defects": 769}, "at 600 K": {"pure": 1060, "with_defects": 589}, "with boundaries that limit free paths to 20 nm, at 300 K": {"pure": 79.3, "with_defects": 68.3}, "with boundaries that limit free paths to 100 nm, at 300 K": {"pure": 323, "with_defects": 209}, "with boundaries that limit free paths to 1000 nm, at 300 K": {"pure": 1300, "with_defects": 525}}, "below_which_half_of_the_heat_is_carried_by_relaxation_times_at_300_K": {"frequency_THz": {"pure": 14}, "free_path_nm": {"pure": 580}}, "mean_scattering_rates_of_phonons_at_300_K_per_ns": {"4 THz": {"by_the_defects": 74, "by_their_bonds_alone": 0.085, "in_the_pure_crystal": 3.3}, "6 THz": {"by_the_defects": 0.8, "by_their_bonds_alone": 0.76, "in_the_pure_crystal": 6.9}, "8 THz": {"by_the_defects": 2.3, "by_their_bonds_alone": 9.1, "in_the_pure_crystal": 11}, "12 THz": {"by_the_defects": 41, "by_their_bonds_alone": 51, "in_the_pure_crystal": 17}, "16 THz": {"by_the_defects": 73, "by_their_bonds_alone": 55, "in_the_pure_crystal": 19}, "24 THz": {"by_the_defects": 79, "by_their_bonds_alone": 76, "in_the_pure_crystal": 38}}}, "the_guest's_neighbours": [{"to": "2 C", "distance_Å": 1.26, "stretching_constant_eV_per_Å2": 61.9}, {"to": "2 C", "distance_Å": 1.86, "stretching_constant_eV_per_Å2": 14.2}], "principal_stiffnesses_against_moving_that_atom_alone_eV_per_Å2": {"O": [5.1, 32.5, 155]}}, "PBEsol": {"mean_conductivity_at_300_K_W_per_m_K": {"pure": 2220, "1e17 per cm³": 2220, "1e18 per cm³": 2160, "1e19 per cm³": 1780, "1e20 per cm³": 902, "1e21 per cm³": 324}, "defects_per_cm3_that_lower_it_by": {"a tenth": 4.1e+18, "half": 5.8e+19}, "with_1e20_defects_per_cm3": {"fall_at_300_K_percent": 59, "added_thermal_resistivity_at_300_K_m_K_per_kW": 0.66, "conductivity_at_300_K_with_part_of_the_scattering_W_per_m_K": {"the change of the bonds alone, as if the guest had no mass": 877}, "other_conductivities_W_per_m_K": {"at 200 K": {"pure": 4770, "with_defects": 1700}, "at 400 K": {"pure": 1510, "with_defects": 694}, "at 600 K": {"pure": 934, "with_defects": 529}, "with boundaries that limit free paths to 20 nm, at 300 K": {"pure": 79.5, "with_defects": 68.2}, "with boundaries that limit free paths to 100 nm, at 300 K": {"pure": 319, "with_defects": 206}, "with boundaries that limit free paths to 1000 nm, at 300 K": {"pure": 1210, "with_defects": 499}}, "below_which_half_of_the_heat_is_carried_by_relaxation_times_at_300_K": {"frequency_THz": {"pure": 14}, "free_path_nm": {"pure": 490}}, "mean_scattering_rates_of_phonons_at_300_K_per_ns": {"4 THz": {"by_the_defects": 110, "by_their_bonds_alone": 0.09, "in_the_pure_crystal": 4.1}, "6 THz": {"by_the_defects": 0.93, "by_their_bonds_alone": 0.78, "in_the_pure_crystal": 8.2}, "8 THz": {"by_the_defects": 2.7, "by_their_bonds_alone": 8.5, "in_the_pure_crystal": 13}, "12 THz": {"by_the_defects": 50, "by_their_bonds_alone": 56, "in_the_pure_crystal": 19}, "16 THz": {"by_the_defects": 73, "by_their_bonds_alone": 62, "in_the_pure_crystal": 22}, "24 THz": {"by_the_defects": 81, "by_their_bonds_alone": 77, "in_the_pure_crystal": 42}}}, "the_guest's_neighbours": [{"to": "2 C", "distance_Å": 1.27, "stretching_constant_eV_per_Å2": 56.4}, {"to": "2 C", "distance_Å": 1.87, "stretching_constant_eV_per_Å2": 13.3}], "principal_stiffnesses_against_moving_that_atom_alone_eV_per_Å2": {"O": [4.9, 30.6, 142]}}}, "structure": {"host": {"cell_in_Å": {"r²SCAN": {"a": 3.561}, "HSE06": {"a": 3.543}, "PBEsol": {"a": 3.555}}, "sites_in_r²SCAN": [["C", "8a", 0.125, 0.125, 0.125]], "origin_choice": 2, "starting_structure": "a measured one from the Crystallography Open Database"}, "the_guest's_place_in_r²SCAN_as_fractions_of_the_cell": [0.914, 0.0, 0.086], "nearby_atoms_in_r²SCAN_in_Å_from_the_guest_with_x_along_a_and_y_in_the_plane_of_a_and_b": [["O", 0.0, 0.0, 0.0], ["C", 1.0, 0.69, 0.37], ["C", -0.37, -0.69, -1.0], ["C", -1.17, -1.49, 0.05], ["C", -0.05, 1.49, 1.17], ["C", 1.76, -0.38, 1.12], ["C", -1.12, 0.38, -1.76], ["C", -1.0, 0.47, 1.93], ["C", -1.93, -0.47, 1.0], ["C", 0.72, -1.4, -1.71], ["C", 1.71, 1.4, -0.72], ["C", 0.76, -1.3, 1.9], ["C", -1.9, 1.3, -0.76], ["C", -0.16, -2.23, 0.99], ["C", -0.99, 2.23, 0.16]]}, "notes": {"on all the methods": ["These values are for this defect alone, spread at random, with no clusters or precipitates. The higher concentrations may be far more than the crystal can dissolve.", "Spin–orbit coupling is left out.", "In r²SCAN, the added resistivity at 1e20 per cm³ changes by 0.73% without the finest mesh of wavevectors, by relaxation times, and by 0.18% if the second neighbours' own force constants come from the strain alone.", "In the small supercell, one k-point leaves a force of up to 0.42 eV/Å in r²SCAN on the structure that was relaxed with several. So the defect feels its periodic images strongly there, and the other methods' differences from r²SCAN are less sure.", "The pure crystal's own force constants and scattering rates were calculated once beforehand, in 65 core-hours, which the runs below leave out."], "on r²SCAN": ["The guest is held so loosely that it would move by 0.16 Å (root mean square) along its softest direction at 300 K, against 0.03 Å in the pure crystal. Harmonic force constants describe that poorly, so these values are rough.", "Left free, it lost some of the symmetry of r²SCAN's structure in the small supercell, but gained under 1 meV by that. The single k-point lacks that symmetry too and is the likely cause, so it was relaxed again with the symmetry held, and that is the structure used."], "on HSE06": ["The guest is held so loosely that it would move by 0.16 Å (root mean square) along its softest direction at 300 K, against 0.03 Å in the pure crystal. Harmonic force constants describe that poorly, so these values are rough.", "Left free, it lost some of the symmetry of r²SCAN's structure in the small supercell, but gained under 1 meV by that. The single k-point lacks that symmetry too and is the likely cause, so it was relaxed again with the symmetry held, and that is the structure used."], "on PBEsol": ["The guest is held so loosely that it would move by 0.15 Å (root mean square) along its softest direction at 300 K, against 0.03 Å in the pure crystal. Harmonic force constants describe that poorly, so these values are rough."]}, "run_times": ["r²SCAN relaxation in VASP (65 atoms): 326 s on 32 vCPUs (AMD EPYC).", "r²SCAN relaxation in VASP, 3 runs (65 to 217 atoms): 28 to 670 s each on 16 vCPUs (AMD EPYC, Intel Xeon).", "r²SCAN force constants in VASP, 4 runs (65 to 217 atoms): 750 to 1,864 s each on 16 vCPUs (AMD EPYC).", "the change in the force constants, and the supercell's stability, 4 runs: 2 s each on 4 vCPUs (AMD EPYC, Intel Xeon).", "the change in the force constants, matched between the supercells, 3 runs: 1 to 2 s each on 4 vCPUs (AMD EPYC, Intel Xeon).", "the T-matrix, and the Boltzmann equation in phono3py, 3 runs: 248 to 483 s each on 16 vCPUs (AMD EPYC, Intel Xeon).", "the scattering's phase shifts, for any resonances, 3 runs: 73 to 76 s each on 16 vCPUs (Intel Xeon).", "HSE06 relaxation in VASP, 2 runs (65 atoms): 171 to 243 s each on 16 vCPUs (AMD EPYC).", "HSE06 force constants in VASP (65 atoms): 961 s on 16 vCPUs (AMD EPYC).", "PBEsol relaxation in VASP (65 atoms): 28 s on 16 vCPUs (AMD EPYC).", "PBEsol force constants in VASP (65 atoms): 236 s on 16 vCPUs (Intel Xeon)."]}